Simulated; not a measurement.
{"formula": "Y8AuTe4Se3", "space_group": "R-3m", "property": "electric field gradients and quadrupole couplings", "method": {"name": "r²SCAN+rVV10", "program": "dft", "known_error": "In our tests on 74 crystals, 83 quadrupole couplings of various elements lay typically 10% from the measured ones, and within 25% four times in five, though small ones can be far off."}, "notes": ["Spin–orbit coupling is left out, which can move the gradients at and beside Au and Te. In our tests it moved some heavy elements' by next to nothing, and Bi's in Bi₂Se₃ by over half."], "caution": "Some of these results are doubtful; see the notes after them.", "values": {"sites": null}, "structure": {"cell": {"a": 8.407, "c": 21.015}, "sites": [["Y", "6c", 0, 0, 0.259], ["Y", "18h", 0.1617, 0.8383, 0.0739], ["Au", "3a", 0, 0, 0], ["Te", "3b", 0, 0, 0.5], ["Te", "9d", 0.5, 0, 0.5], ["Se", "9e", 0.5, 0, 0]], "relaxed_in": "r²SCAN+rVV10", "starting_structure": "a calculated one from the Alexandria database"}, "ground_state": {"method": "r²SCAN+rVV10", "program": "dft", "energy_above_hull_meV_per_atom": 19, "magnetic_order": "none"}, "notes_on_the_results": {"notes": ["The gradients are for atoms at rest. Vzz is the tensor's principal value of largest size, in 10²¹ V/m², and η its asymmetry. C_Q is the size of eQVzz/h, for ¹⁹⁷Au, which has spin 3/2 and Q = +547 mb (Stone, IAEA, INDC(NDS)-0833, 2021). A site's number counts its element's sites in the structure's order. None is given as a value, since a gradient at Au didn't settle.", "The gradient at Au didn't settle, since its Vzz of about +2.12 changes by 1.30 on a coarser mesh of k-points.", "Vzz at other sites: Y1 −0.03, Y2 −4.48, Te1 +5.58, Te2 +5.51, Se +2.64 (with η = 0.87, so of unsure sign).", "At another element's site that isn't called unsure, a coarser mesh of k-points may change the gradient by up to a quarter, or by 0.04 × 10²¹ V/m² where it is small."]}, "run_times": {"this_property": ["r²SCAN+rVV10 single point with electric field gradients, 2 runs (16 atoms, 800 eV cutoff): 74 s (448 k-points) and 75 s (6×6×6 k-mesh) on 16 vCPUs (Intel Xeon)."]}}